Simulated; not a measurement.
{"formula": "Fe3NiRh6", "space_group": "P2_1/m", "property": "Mössbauer parameters", "of": {"nucleus": "57Fe"}, "method": {"name": "r²SCAN", "program": "dft", "known_error": ""}, "notes": ["The parameters are for atoms at rest. Velocities are for the γ ray of 14.41 keV. The splitting has the sign of eQVzz, for the excited level's tabulated quadrupole moment Q of +160 mb (Stone, IAEA, INDC(NDS)-0833, 2021). A site's number counts its element's sites in the structure's order.", "The isomer shift is against α-iron, at room temperature, from the density at the nucleus by a straight line that is fitted to the measured shifts of 37 sites. A negative field opposes the moment. The field's orbital and dipolar parts are left out. It isn't given as a value for a metal that is under two thirds Fe or has a platinum metal, since in our tests it was 8 to 20 T too small in FeNi, FePt and FeRh, so a small one can even have the wrong sign.", "The gradients are those of the magnetic state, whose order, uneven filling of the orbitals or slight distortion can give a site a gradient or an asymmetry that the structure's symmetry forbids.", "The remaining notes are on the crystal's structure and ground state.", "r²SCAN puts the magnetic metals Cr, Fe and Co too low in energy beside many of their compounds, so one that has been made can seem unstable, most of all where that element is among its competing phases.", "r²SCAN can give a metal moments that are too large, or that the real one lacks, and can choose the wrong order."], "structure": {"cell": {"a": 7.093, "b": 4.289, "c": 9.3, "beta": 111.34}, "sites": [["Fe", "2e", 0.0874, 0.25, 0.2263], ["Fe", "2e", 0.2959, 0.25, 0.0263], ["Fe", "2e", 0.6845, 0.25, 0.6255], ["Ni", "2e", 0.8957, 0.25, 0.4307], ["Rh", "2e", 0.0819, 0.25, 0.7205], ["Rh", "2e", 0.2804, 0.25, 0.5218], ["Rh", "2e", 0.4946, 0.25, 0.3295], ["Rh", "2e", 0.4934, 0.25, 0.8315], ["Rh", "2e", 0.7026, 0.25, 0.1344], ["Rh", "2e", 0.8875, 0.25, 0.9258]], "relaxed_in": "r²SCAN", "starting_structure": "a calculated one from the Alexandria database"}, "values": {"sites": {"Fe1": {"isomer_shift_mm_per_s": 0.05, "quadrupole_splitting_mm_per_s": 0.16, "Vzz_1e21_V_per_m2": 0.98, "asymmetry": 0.22, "Vzz_axis": "at 27° to its shortest bond (to Rh)", "contact_hyperfine_field_T": null, "spin_moment_in_atomic_sphere_μB": 3.3}, "Fe2": {"isomer_shift_mm_per_s": 0.08, "quadrupole_splitting_mm_per_s": 0.15, "Vzz_1e21_V_per_m2": 0.86, "asymmetry": 0.42, "Vzz_axis": "at 71° to its shortest bond (to Rh)", "contact_hyperfine_field_T": null, "spin_moment_in_atomic_sphere_μB": 3.33}, "Fe3": {"isomer_shift_mm_per_s": 0.04, "quadrupole_splitting_mm_per_s": -0.12, "Vzz_1e21_V_per_m2": -0.72, "asymmetry": 0.38, "Vzz_axis": "along its bonds to Ni and Rh", "contact_hyperfine_field_T": null, "spin_moment_in_atomic_sphere_μB": 3.35}}, "mean_isomer_shift_mm_per_s": 0.06}, "ground_state": {"method": "r²SCAN", "program": "dft", "energy_above_hull_meV_per_atom": 69, "magnetic_order": "antiferromagnetic"}, "notes_on_the_results": {"notes": ["At Fe1 the calculation gives a contact hyperfine field of −12.6 T.", "At Fe2 the calculation gives a contact hyperfine field of −6.7 T.", "At Fe3 the calculation gives a contact hyperfine field of −9.7 T.", "By Löwdin's projections, Fe1's d orbitals hold 6.46 electrons, and dxy + dx²−y² − (dxz + dyz)/2 − dz² is +0.05, with z along the axis of Vzz; Fe2's d orbitals hold 6.45 electrons, and dxy + dx²−y² − (dxz + dyz)/2 − dz² is +0.01, with z along the axis of Vzz; Fe3's d orbitals hold 6.43 electrons, and dxy + dx²−y² − (dxz + dyz)/2 − dz² is −0.04, with z along the axis of Vzz. These counts move charge from anions to cations, so they compare only between sites with like neighbours, and to about 0.03 electron. A positive imbalance makes Vzz more positive, but uneven p orbitals, which aren't counted, often outweigh it."]}, "run_times": {"this_property": ["r²SCAN single point with electric field gradients, 2 runs (40 atoms, spin-polarised): 3.0 min (120 k-points) and 6.7 min (192 k-points) on 16 vCPUs (AMD EPYC).", "r²SCAN single point (40 atoms, 168 k-points, spin-polarised): 6.5 min on 16 vCPUs (AMD EPYC).", "Together these used 4.3 vCPU-hours."]}}